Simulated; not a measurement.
{"material": "amorphous SiO₂/largely crystalline HfO₂ with an oxide layer of 75% Zr and 25% Mg", "family": "dipole layers between amorphous silica and largely crystalline hafnia", "design": {"dopant": "Mg", "codopant": "Zr", "share": 75}, "added_cations_1e14_per_cm2": {"Mg": 1.81, "Zr": 5.44}, "method": "Learned potentials made this structure. NEP89 quenched the two films, and PET-MAD relaxed them, and then, with every mass set to 25 u, melted the middle of the stack at 5000 K, held it at 3200 K for 4.5 ps, cooled it to 1400 K in 9 ps and then to 100 K, and relaxed it. r²SCAN at 500 eV (PAW, Γ point, dipole correction) then relaxed it for up to 12 steps, towards 0.12 eV/Å. Atoms tagged 0 stayed where the potentials put them, and those tagged 2 moved as one body. The undoped stacks' and crystalline oxides' values were calculated beforehand in the DFT code, with the same PAW files. A threshold shift is the vacuum step of a blank, which is the same stack with a layer of HfO₂, less this stack's.", "check_against_measurements": "This method missed its check: for six elements, differences between mean shifts were 0.32 V off, where 0.25 was allowed and predicting no change gives 0.44. That supports a large change's direction, and not its size. The other quantities are unchecked. No measured shift was compared for Zr.", "limits": "There is no silicon channel, gate metal or fixed charge, and the layer was put at the interface by hand. The potentials have no explicit long-range electrostatics. PET-MAD's energies favour large dipoles more than r²SCAN's do, so it probably exaggerates differences between layers. The slab's free faces can set its gap. The melt's height is fixed by an assumed volume for each oxide, which the added thickness mostly repeats.", "note": "This is one small glass. Its step scatters from glass to glass by 0.6 to 1.2 V, depending on the layer, so only the mean of many is a prediction. A state's shares are as the DFT code divides it among the atoms, and another division would give other shares.", "zero_of_the_shifts": "The blank only adds HfO₂ to HfO₂, which should shift nothing, yet its vacuum step lies 0.26 ± 0.05 V from that of the stack with no layer, for an unknown cause. So the zero of these shifts is unsure by about that much, and those from the blank were mostly more negative than the measured ones. This layer's mean shift is negative from the blank and positive from the stack with no layer, so the calculation doesn't show which way it moves a threshold.", "threshold_shift_of_all_cells_V": {"mean": -0.092, "standard_error": 0.061, "cells": 128, "mean_from_the_stack_with_no_layer": 0.173}, "r2SCAN": {"vacuum_step_hafnia_less_silica_eV": -1.227, "slab_gap_eV": 3.24, "highest_filled_state_shares": {"O": 0.96, "Si": 0.0, "Hf": 0.03, "Mg": 0.0, "Zr": 0.0}, "lowest_empty_state_shares": {"O": 0.35, "Si": 0.0, "Hf": 0.27, "Mg": 0.0, "Zr": 0.37}, "threshold_shift_V": -0.398, "largest_force_left_eV_per_angstrom": 0.081, "dopants": {"Mg": {"effective_coordination_number": 3.87, "oxygen_bond_angstrom": 2.051, "share_of_its_oxygens_on_Si": 0.75, "share_of_its_oxygens_on_Hf": 0.5}, "Zr": {"effective_coordination_number": 5.29, "oxygen_bond_angstrom": 2.089, "share_of_its_oxygens_on_Si": 0.26, "share_of_its_oxygens_on_Hf": 0.7}}, "Si_O_Si_bridges": 39, "oxygens_on_one_Si": 18, "O_O_bonds": 0}, "structure_from_the_learned_potentials": {"cell_angstrom": [10.5, 10.5, 29.0], "elements": "O Si O O O O O O O O O O O Si Si Si O O Si Si O O O O Si Si O Si Si O Si O Si O O O O Si O Si Si O O O Si O O O O O Si O O O O O O O Si O Si O Si O O Si Si Si Si O O O O Hf O O O Hf O O O Hf O O Hf O O Hf Hf O O Hf O O O O Hf O O O O Hf Hf O Hf O Hf Hf O Hf O O O Hf O O Hf O O Hf O O O Hf Hf O Hf O O O O Hf Hf O O Hf O O O O O Hf O O O Mg Zr O O O Zr Zr O O O O O Zr O O Zr O O O Zr Mg", "tags": "1001100011101111001100100000111001101100011111010110100111100001110011001211212221112211222111111221212222212112122211212211211122122112211122211111111111111111111111", "positions_angstrom": [[3.714, 7.846, 10.167], [8.002, 7.991, 6.071], [7.133, 3.147, 7.442], [8.014, 6.52, 9.543], [1.742, 6.237, 10.822], [8.863, 3.274, 5.534], [6.727, 7.056, 5.684], [1.797, 2.548, 8.521], [2.597, 6.777, 16.842], [5.977, 7.382, 12.58], [1.515, 8.411, 9.346], [3.029, 1.208, 6.607], [0.654, 9.928, 11.494], [5.983, 0.708, 13.698], [0.539, 9.23, 12.938], [2.284, 5.486, 12.175], [7.755, 9.486, 5.41], [6.931, 1.698, 5.185], [5.495, 5.856, 12.129], [8.26, 0.851, 17.67], [6.109, 5.636, 7.817], [7.339, 0.576, 7.546], [0.048, 2.836, 10.433], [2.779, 5.827, 8.423], [5.842, 5.8, 6.23], [6.678, 1.872, 8.312], [9.803, 2.257, 7.99], [6.895, 0.259, 5.987], [4.728, 8.918, 9.435], [3.863, 5.784, 12.22], [4.341, 2.384, 15.697], [10.271, 7.116, 8.202], [10.006, 3.238, 6.672], [8.296, 3.112, 15.071], [9.912, 4.851, 12.254], [5.298, 10.439, 5.989], [5.818, 5.616, 10.533], [6.413, 0.478, 10.975], [10.113, 4.796, 7.117], [2.876, 5.554, 6.823], [8.895, 7.682, 8.861], [6.9, 1.634, 9.893], [0.221, 10.351, 14.157], [5.086, 10.026, 10.552], [0.43, 9.468, 9.96], [10.234, 2.327, 12.886], [8.03, 8.326, 7.656], [6.037, 4.728, 13.139], [1.516, 6.285, 6.238], [5.749, 1.312, 12.215], [0.236, 3.497, 11.903], [4.183, 9.732, 8.155], [7.528, 9.96, 11.405], [0.881, 2.665, 6.022], [4.234, 6.1, 6.099], [9.459, 8.797, 9.865], [5.548, 4.193, 18.488], [5.547, 1.873, 14.746], [2.386, 7.037, 9.582], [3.01, 3.944, 6.63], [10.464, 6.344, 6.778], [6.355, 4.455, 5.415], [4.367, 0.51, 7.193], [1.821, 3.933, 12.087], [0.528, 0.375, 9.194], [6.415, 6.376, 9.239], [2.219, 2.569, 6.941], [7.271, 3.165, 5.829], [0.41, 1.983, 9.128], [5.916, 7.912, 9.064], [9.401, 7.14, 5.772], [5.075, 1.674, 8.095], [7.521, 7.835, 20.078], [9.15, 10.086, 23.387], [5.303, 6.966, 18.643], [2.684, 9.144, 18.967], [5.649, 8.622, 21.994], [9.151, 3.29, 19.744], [2.149, 0.845, 21.807], [2.15, 3.371, 21.995], [7.4, 0.88, 23.763], [9.076, 8.558, 16.218], [0.041, 5.036, 15.368], [5.248, 9.772, 13.904], [7.398, 7.504, 22.283], [3.898, 6.13, 23.754], [7.738, 8.539, 14.724], [2.052, 3.869, 19.343], [2.15, 10.088, 23.388], [3.901, 8.938, 23.814], [9.148, 0.84, 21.804], [5.582, 2.149, 19.005], [7.332, 2.368, 20.09], [7.705, 7.667, 17.451], [2.807, 3.781, 17.592], [0.093, 7.7, 15.256], [9.923, 6.11, 13.804], [3.9, 0.88, 23.758], [2.15, 8.621, 21.996], [5.344, 9.049, 16.794], [5.65, 6.097, 21.802], [1.687, 7.446, 18.619], [3.899, 2.255, 22.288], [9.149, 3.366, 21.998], [5.65, 4.839, 23.384], [7.396, 3.69, 23.813], [3.898, 7.506, 22.285], [9.77, 3.823, 16.6], [7.398, 8.938, 23.81], [6.271, 8.731, 18.713], [8.218, 4.974, 19.613], [0.401, 3.687, 23.813], [9.239, 2.084, 18.092], [5.65, 10.089, 23.387], [9.151, 8.617, 21.995], [0.397, 6.128, 23.763], [9.371, 8.637, 19.648], [2.721, 5.768, 19.208], [9.153, 6.09, 21.802], [3.786, 10.174, 17.482], [2.144, 6.094, 21.804], [3.9, 3.689, 23.813], [4.396, 1.604, 17.148], [2.18, 7.589, 14.99], [0.399, 7.5, 22.288], [0.394, 7.401, 20.169], [7.01, 5.742, 18.325], [2.532, 9.453, 15.976], [0.4, 8.937, 23.815], [7.399, 6.131, 23.755], [6.826, 1.526, 17.526], [2.149, 4.838, 23.386], [7.398, 2.253, 22.289], [0.163, 4.25, 18.482], [8.081, 10.042, 18.671], [0.4, 2.252, 22.287], [5.649, 3.372, 21.993], [4.071, 7.463, 14.445], [1.922, 0.836, 17.716], [0.628, 2.383, 20.158], [5.652, 0.846, 21.806], [9.15, 4.837, 23.387], [0.397, 0.878, 23.759], [0.095, 10.154, 19.97], [7.985, 4.741, 16.918], [4.169, 8.561, 12.697], [6.79, 4.526, 14.986], [5.123, 10.396, 19.058], [2.95, 1.881, 15.028], [0.12, 2.149, 15.763], [1.721, 0.535, 19.742], [5.877, 7.908, 15.168], [1.628, 6.166, 13.516], [9.853, 8.087, 12.822], [2.082, 8.786, 13.259], [3.578, 2.346, 19.928], [7.574, 0.547, 13.89], [1.508, 0.765, 15.669], [5.8, 6.097, 16.202], [10.392, 8.259, 17.874], [4.079, 5.332, 17.396], [8.031, 5.967, 14.376], [8.958, 0.116, 16.352], [4.688, 3.96, 15.794], [9.209, 1.497, 14.31], [7.812, 8.573, 12.66]]}, "structure_after_r2SCAN": {"cell_angstrom": [10.5, 10.5, 29.0], "elements": "O Si O O O O O O O O O O O Si Si Si O O Si Si O O O O Si Si O Si Si O Si O Si O O O O Si O Si Si O O O Si O O O O O Si O O O O O O O Si O Si O Si O O Si Si Si Si O O O O Hf O O O Hf O O O Hf O O Hf O O Hf Hf O O Hf O O O O Hf O O O O Hf Hf O Hf O Hf Hf O Hf O O O Hf O O Hf O O Hf O O O Hf Hf O Hf O O O O Hf Hf O O Hf O O O O O Hf O O O Mg Zr O O O Zr Zr O O O O O Zr O O Zr O O O Zr Mg", "tags": "1001100011101111001100100000111001101100011111010110100111100001110011001211212221112211222111111221212222212112122211212211211122122112211122211111111111111111111111", "positions_angstrom": [[3.742, 7.837, 10.172], [8.002, 7.991, 6.071], [7.133, 3.147, 7.442], [8.029, 6.508, 9.536], [1.812, 6.228, 10.849], [8.863, 3.274, 5.534], [6.727, 7.056, 5.684], [1.797, 2.548, 8.521], [2.78, 6.349, 16.82], [6.117, 7.105, 12.713], [1.565, 8.374, 9.265], [3.029, 1.208, 6.607], [0.863, 9.735, 11.485], [6.294, 0.439, 13.65], [0.803, 9.0, 12.914], [2.366, 5.381, 12.136], [7.755, 9.486, 5.41], [6.931, 1.698, 5.185], [5.593, 5.641, 12.143], [8.573, 0.47, 17.583], [6.109, 5.636, 7.817], [7.339, 0.576, 7.546], [0.014, 2.828, 10.405], [2.779, 5.827, 8.423], [5.842, 5.8, 6.23], [6.678, 1.872, 8.312], [9.803, 2.257, 7.99], [6.895, 0.259, 5.987], [4.741, 8.914, 9.429], [3.952, 5.649, 12.221], [4.638, 1.952, 15.681], [10.271, 7.116, 8.202], [10.006, 3.238, 6.672], [8.563, 2.811, 14.913], [9.975, 4.661, 12.379], [5.298, 10.439, 5.989], [5.882, 5.534, 10.529], [6.489, 0.404, 10.914], [10.113, 4.796, 7.117], [2.876, 5.554, 6.823], [8.895, 7.682, 8.861], [6.936, 1.621, 9.883], [0.545, 10.138, 14.115], [5.12, 10.057, 10.493], [0.504, 9.413, 9.942], [10.513, 2.105, 12.82], [8.03, 8.326, 7.656], [6.124, 4.46, 13.11], [1.516, 6.285, 6.238], [5.972, 1.189, 12.254], [0.337, 3.377, 11.888], [4.183, 9.732, 8.155], [7.56, 9.804, 11.249], [0.881, 2.665, 6.022], [4.234, 6.1, 6.099], [9.523, 8.764, 9.873], [5.771, 3.724, 18.464], [5.954, 1.572, 14.787], [2.428, 7.019, 9.585], [3.01, 3.944, 6.63], [10.464, 6.344, 6.778], [6.355, 4.455, 5.415], [4.367, 0.51, 7.193], [1.916, 3.836, 11.957], [0.547, 0.363, 9.248], [6.432, 6.353, 9.245], [2.219, 2.569, 6.941], [7.271, 3.165, 5.829], [0.412, 1.965, 9.12], [5.922, 7.886, 9.077], [9.401, 7.14, 5.772], [5.075, 1.674, 8.095], [7.817, 7.473, 20.061], [9.445, 9.602, 23.376], [5.563, 6.5, 18.638], [2.986, 8.714, 18.892], [5.945, 8.138, 21.982], [9.436, 2.84, 19.74], [2.445, 0.361, 21.796], [2.446, 2.886, 21.984], [7.696, 0.395, 23.752], [9.283, 8.277, 16.334], [0.098, 4.878, 15.419], [5.553, 9.527, 13.84], [7.694, 7.02, 22.272], [4.194, 5.646, 23.744], [8.017, 8.298, 14.783], [2.298, 3.437, 19.303], [2.446, 9.603, 23.377], [4.196, 8.454, 23.804], [9.443, 0.356, 21.793], [5.863, 1.679, 18.987], [7.624, 1.904, 20.072], [7.926, 7.142, 17.381], [3.052, 3.333, 17.564], [0.269, 7.489, 15.276], [9.963, 5.976, 13.871], [4.196, 0.396, 23.747], [2.446, 8.136, 21.985], [5.621, 8.539, 16.724], [5.946, 5.612, 21.791], [1.947, 7.028, 18.607], [4.195, 1.771, 22.277], [9.445, 2.881, 21.988], [5.945, 4.355, 23.373], [7.692, 3.206, 23.802], [4.194, 7.022, 22.274], [9.992, 3.51, 16.57], [7.694, 8.454, 23.799], [6.555, 8.237, 18.632], [8.512, 4.521, 19.529], [0.696, 3.203, 23.802], [9.528, 1.688, 18.067], [5.946, 9.604, 23.376], [9.447, 8.133, 21.984], [0.692, 5.644, 23.752], [9.693, 8.254, 19.695], [2.985, 5.33, 19.176], [9.449, 5.605, 21.791], [4.124, 9.696, 17.386], [2.44, 5.61, 21.794], [4.196, 3.205, 23.802], [4.699, 1.15, 17.105], [2.378, 7.258, 15.013], [0.695, 7.016, 22.278], [0.678, 6.971, 20.177], [7.241, 5.245, 18.281], [2.733, 9.104, 15.96], [0.696, 8.452, 23.804], [7.695, 5.647, 23.744], [7.122, 1.101, 17.505], [2.445, 4.354, 23.375], [7.694, 1.768, 22.278], [0.435, 3.848, 18.446], [8.462, 9.526, 18.415], [0.696, 1.768, 22.276], [5.945, 2.888, 21.982], [4.282, 7.196, 14.548], [2.212, 0.468, 17.707], [0.914, 1.959, 20.144], [5.948, 0.362, 21.795], [9.445, 4.353, 23.376], [0.693, 0.393, 23.748], [0.433, 9.757, 19.946], [8.112, 4.212, 16.847], [4.344, 8.319, 12.84], [6.924, 4.069, 14.931], [5.442, 9.938, 18.981], [3.293, 1.418, 14.963], [0.432, 1.925, 15.692], [2.094, 0.114, 19.705], [6.263, 7.31, 15.032], [1.699, 5.931, 13.527], [10.043, 7.934, 12.838], [2.309, 8.474, 13.239], [3.851, 1.827, 19.905], [7.911, 0.199, 13.709], [1.77, 0.46, 15.698], [5.97, 5.628, 16.191], [10.653, 7.807, 17.903], [4.295, 4.916, 17.381], [8.015, 5.744, 14.473], [9.297, -0.142, 16.23], [4.89, 3.541, 15.772], [9.53, 1.228, 14.23], [8.088, 8.764, 12.759]]}, "run_times": ["melt and quench of 2 cells with the learned potential PET-MAD, 64 runs (166 atoms): 2,265 to 5,915 s each on 4 vCPUs (AMD EPYC, Intel Xeon).", "r²SCAN relaxation, 128 runs (166 atoms): 116 to 1,186 s each on 16 vCPUs (AMD EPYC, Intel Xeon).", "HSE06 single point, 4 runs (166 atoms): 663 to 795 s each on 16 vCPUs (AMD EPYC, Intel Xeon)."]}